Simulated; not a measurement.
{"formula": "Mg2ZnO3", "space_group": "Cc", "property": "spin–orbit splittings at the band edges", "method": {"name": "r²SCAN with spin–orbit coupling", "program": "dft", "known_error": "In our tests on 11 semiconductors with no atom heavier than tellurium, r²SCAN's split-off energies were typically 5% under the measured ones (in Carrier and Wei, arXiv:cond-mat/0403409), while its gaps are usually too narrow, and its spin splittings have had only one test against measurement (Sakano et al., arXiv:1205.3005)."}, "notes": ["The bands, and so the gap, were made self-consistent with spin–orbit coupling, with no atom moved.", "Coordinates of k are in the reciprocal axes of the conventional cell.", "The remaining notes are on the crystal's structure and ground state.", "The gap in r²SCAN is typically 20 to 30% too narrow, by our tests."], "caution": "The crystal's structure or ground state is in some doubt; see the notes after the results.", "values": {"r²SCAN_gap_without_the_coupling_eV": 3.02, "r²SCAN_gap_with_the_coupling_eV": 3.02, "valence_top_at": "zone-boundary point k = (0, 1, 0)", "conduction_bottom_at": "Γ", "valence_spin_splitting_meV": 0, "valence_spin_splitting_coefficient_α_eV_Å": "under 0.05", "conduction_spin_splitting_meV": 0, "conduction_spin_splitting_coefficient_α_eV_Å": "under 0.05"}, "structure": {"cell": {"a": 5.581, "b": 9.655, "c": 5.591, "beta": 109.63}, "sites": [["Mg", "4a", 0, 0.0829, 0], ["Mg", "4a", 0.0025, 0.251, 0.5004], ["Zn", "4a", 0.0031, 0.416, 0.0025], ["O", "4a", 0.3751, 0.0837, 0.1251], ["O", "4a", 0.3763, 0.2515, 0.6271], ["O", "4a", 0.3798, 0.4159, 0.1264]], "relaxed_in": "r²SCAN", "starting_structure": "a calculated one from the Alexandria database"}, "ground_state": {"method": "r²SCAN", "program": "dft", "energy_above_hull_meV_per_atom": 94, "magnetic_order": "none"}, "notes_on_the_results": {"notes": ["Without the coupling, neither edge is a threefold level that lies clear of the other bands, so no split-off energy is given.", "Spins at the valence edge: the band's two branches lie within 1 meV of each other. Near the zone-boundary point k = (0, 1, 0) they have no splitting that is linear in k, or one with a coefficient under 0.05 eV Å. The fit gives about 0.014, which is too small to be resolved here.", "Spins at the conduction edge: the band's two branches lie within 1 meV of each other. Near Γ they have no splitting that is linear in k, or one with a coefficient under 0.05 eV Å.", "The remaining notes are on the crystal's structure and ground state.", "Another structure of this formula, one from the Materials Project in space group P-3m1, lies 60 meV per atom below the crystal."]}, "run_times": {"this_property": ["r²SCAN+SOC single point with band energies (12 atoms, 4×4×4 k-mesh, with a search for the band edges over many further k-points): 20 s on 16 vCPUs (AMD EPYC)."]}}